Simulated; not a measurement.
{"formula": "YMgIr", "space_group": "Pnma", "property": "orbital make-up of the electronic states", "method": {"name": "r²SCAN, with Löwdin's projections of the states", "program": "our DFT code", "known_error": "In our tests on 61 crystals, our DFT code and VASP agreed within 0.05 eV on a centre and 1 point on a share nine times in ten, but another choice of orbitals often changes a share by 10 to 60% of itself, and typically moves a centre by 0.1 eV, or by 0.3 for an early metal's d and 0.7 for a metal's p."}, "notes": ["Our DFT code projects the states on free atoms' orbitals, made orthogonal by Löwdin's method, and our own script averages over energy, so counts and shares are approximate.", "A shell's centre is the mean energy of the middle 80% of its filled states, over all its element's atoms, and its marks are the means around their 10% and 90% points. Its count includes its share of the bonds, so a formally empty shell has one too.", "Energies are from the Fermi level, and states are counted down to −12 eV, or −17 for Y 4d. A shell may have gaps between its marks, so its centre is a mean and needn't be a level. Weight in a distant band can pull a mark far out, and the centre too.", "Densities of states are of both spins, and are converged to about 5%, except beside narrow peaks and in dips. Those at the Fermi level are averaged over about 0.1 eV, so beside a steep edge they take in its tail.", "The d shell of Y is wide enough to take in part of the neighbours' states, so its weight in the filled states and at the Fermi level can be too high.", "These states are calculated without spin–orbit coupling, which would split Ir 5d."], "caution": "Some of these results are doubtful; see the notes after them.", "values": {"filled_shells": {"Y 4d": {"electrons_per_atom": 2.1, "centre_eV": -2.55, "lower_mark_eV": -4.2, "upper_mark_eV": -0.6}, "Ir 5d": {"electrons_per_atom": 8.5, "centre_eV": -2.4, "lower_mark_eV": -3.3, "upper_mark_eV": -1.5}}, "states_at_the_fermi_level_per_eV_per_atom": 0.42, "mean_states_per_eV_per_atom_in_ranges_from_the_fermi_level": {"−1.5 to 0 eV": 0.42, "−0.3 to 0 eV": 0.37, "0 to 0.3 eV": 0.55, "0 to 1.5 eV": 0.66}, "shares_at_the_fermi_level_percent": {"Y 4d": 41, "Ir 5d": 18, "the rest": 40}, "states_at_the_fermi_level_per_eV_per_atom_of_its_element": {"Y 4d": 0.52, "Ir 5d": 0.23}}, "structure": {"cell": {"a": 7.05, "b": 4.108, "c": 8.47}, "sites": [["Y", "4c", 0.0375, 0.25, 0.1743], ["Mg", "4c", 0.1353, 0.25, 0.5581], ["Ir", "4c", 0.2529, 0.25, 0.8701]], "relaxed_in": "r²SCAN", "starting_structure": "a calculated one from the Open Quantum Materials Database"}, "ground_state": {"method": "r²SCAN", "program": "our DFT code", "energy_above_hull_meV_per_atom": 0, "magnetic_order": "none"}, "notes_on_the_results": {"notes": ["Within 1.5 eV of the Fermi level the density of states, per eV and atom and averaged over about 0.1 eV, is highest (1.05) at +1.25 eV. Within 1.5 eV of the Fermi level it is lowest (0.27) at −0.40 eV.", "The rest of the states lies in shells that aren't named, such as most elements' outer s, or in no orbital, as between the atoms. At the Fermi level it is so large that the named shells are a poor description. Most metals' empty p shells aren't projected on, so their neighbours' counts and shares take in part of that weight."]}, "run_times": {"this_property": ["Our DFT code, r²SCAN single point with density of states (12 atoms, 225 k-points, 1,280-point k-mesh for the density of states): 34 s on 16 vCPUs (AMD EPYC)."]}}